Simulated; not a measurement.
{"formula": "PtCu2Sn4", "space_group": "R-3m", "property": "Mössbauer parameters", "of": {"nucleus": "119Sn"}, "method": {"name": "r²SCAN", "program": "dft", "known_error": "In our tests its isomer shifts missed 27 measured ones by 0.12 mm/s on average, and its splittings were typically a quarter off, and too large for tin(II)."}, "notes": ["The parameters are for atoms at rest. Velocities are for the γ ray of 23.87 keV. The splitting has the sign of eQVzz, for the excited level's tabulated quadrupole moment Q of −132 mb (Stone, IAEA, INDC(NDS)-0833, 2021). A site's number counts its element's sites in the structure's order.", "The isomer shift is against CaSnO₃ or SnO₂, from the density at the nucleus by a straight line that is fitted to the measured shifts of 27 sites. How well it ranks similar crystals hasn't been tested.", "Spin–orbit coupling is left out, which can move the gradients at and beside Pt and Sn. In our tests it moved some heavy elements' by next to nothing, and Bi's in Bi₂Se₃ by over half.", "The remaining notes are on the crystal's structure and ground state.", "r²SCAN puts grey tin, the reference for Sn, about 0.1 eV per atom too far below white tin, the metal (against the real difference in Mehl et al., arXiv:2010.07168). So a metal's formation energy can be about 0.1 eV too high for each Sn atom, as our fit to measured intermetallics also finds, with a wide scatter. That changes its energy above the hull only where elemental Sn is a competing phase."], "values": {"sites": {"Sn1": {"isomer_shift_mm_per_s": 2.22, "quadrupole_splitting_mm_per_s": -0.28, "Vzz_1e21_V_per_m2": 3.4, "asymmetry": 0, "Vzz_axis": "along c (towards a neighbouring Cu)"}, "Sn2": {"isomer_shift_mm_per_s": 2.05, "quadrupole_splitting_mm_per_s": -0.78, "Vzz_1e21_V_per_m2": 9.42, "asymmetry": 0, "Vzz_axis": "along c"}}, "mean_isomer_shift_mm_per_s": 2.14}, "structure": {"cell": {"a": 4.288, "c": 26.976}, "sites": [["Pt", "3a", 0, 0, 0], ["Cu", "6c", 0, 0, 0.0975], ["Sn", "6c", 0, 0, 0.1999], ["Sn", "6c", 0, 0, 0.379]], "relaxed_in": "r²SCAN", "starting_structure": "a calculated one from the Alexandria database"}, "ground_state": {"method": "r²SCAN", "program": "dft", "energy_above_hull_meV_per_atom": 48, "magnetic_order": "none"}, "notes_on_the_results": {"notes": ["At Sn1, a coarser mesh of k-points changes the quadrupole splitting by 0.02 mm/s.", "By Löwdin's projections, Sn1's valence shell holds 1.55 s and 2.71 p electrons, of which the p orbital along the axis of Vzz holds 0.89 electrons, and the two across it 0.91 each on average; Sn2's valence shell holds 1.57 s and 2.62 p electrons, of which the p orbital along the axis of Vzz holds 0.80 electrons, and the two across it 0.91 each on average. These counts move charge from anions to cations, so they compare only between sites with like neighbours, and to about 0.03 electron. In our tests an imbalance of under 0.2 electron followed the gradient poorly. In a few test crystals an s electron was worth about +3.6 mm/s of shift, and a p electron −0.4."]}, "run_times": {"this_property": ["r²SCAN single point with electric field gradients (7 atoms, 3,200 k-points): 17 s on 16 vCPUs (AMD EPYC).", "r²SCAN single point with electric field gradients (7 atoms, 1,350 k-points): 25 s on 4 vCPUs (AMD EPYC).", "r²SCAN single point (7 atoms, 722 k-points): 22 s on 4 vCPUs (AMD EPYC).", "Together these used 7.7 vCPU-minutes."]}}